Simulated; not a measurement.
{"formula": "K3CePr2Se6", "space_group": "C2/m", "property": "orbital make-up of the electronic states", "method": {"name": "r²SCAN+rVV10, with Löwdin's projections of the states", "program": "our DFT code", "known_error": "In our tests on 61 crystals, our DFT code and VASP agreed within 0.05 eV on a centre and 1 point on a share nine times in ten, but another choice of orbitals often changes a share by 10 to 60% of itself, and typically moves a centre by 0.1 eV, or by 0.3 for an early metal's d and 0.7 for a metal's p."}, "notes": ["Our DFT code projects the states on free atoms' orbitals, made orthogonal by Löwdin's method, and our own script averages over energy, so counts and shares are approximate.", "A shell's centre is the mean energy of the middle 80% of its filled states, over all its element's atoms, and its marks are the means around their 10% and 90% points. Its count includes its share of the bonds, so a formally empty shell has one too.", "Energies are from the valence-band top, and states are counted down to −12 eV, or −17 for K 3p, Ce 5d, Pr 5d and Se 4p. A shell may have gaps between its marks, so its centre is a mean and needn't be a level. Weight in a distant band can pull a mark far out, and the centre too.", "The shares of the highest filled and the lowest empty state are means over any states that are degenerate with them. Those within 0.3 eV can differ, since a flatter band nearby can outweigh that state.", "The rest of the states lies in shells that aren't named, such as most elements' outer s, or in no orbital, as between the atoms. Most metals' empty p shells aren't projected on, so their neighbours' counts and shares take in part of that weight.", "The d shells of Ce and Pr are wide enough to take in part of the neighbours' states, so their weight in the filled states can be too high.", "These states are calculated without spin–orbit coupling, which would split Ce 4f and Se 4p.", "The remaining notes are on the crystal's structure and ground state.", "Pr is calculated as trivalent, with its 4f electrons held in the core, so their moment and levels are left out. Its PAW file is pslibrary's, regenerated with an added f projector that was set by agreement with VASP.", "r²SCAN leaves the 4f electron of trivalent Ce at the Fermi level, which can make an insulator a metal. A partly filled 4f shell has several states in r²SCAN, and a calculation can end in one that is up to 0.1 eV per atom above the lowest.", "r²SCAN+rVV10 can choose the wrong magnetic order, or give one to a crystal that really has none."], "caution": "The crystal's structure or ground state is in some doubt; see the notes after the results.", "structure": {"cell": {"a": 7.54, "b": 13.061, "c": 7.968, "beta": 108.39}, "sites": [["K", "2a", 0, 0, 0], ["K", "4g", 0, 0.3332, 0], ["Ce", "2d", 0, 0.5, 0.5], ["Pr", "4h", 0, 0.1666, 0.5], ["Se", "4i", 0.239, 0, 0.7153], ["Se", "8j", 0.2382, 0.3336, 0.7153]], "relaxed_in": "r²SCAN+rVV10", "starting_structure": "a calculated one from the Alexandria database"}, "values": {"filled_shells": {"K 3p": {"electrons_per_atom": 6.0, "centre_eV": -14.31, "lower_mark_eV": -14.4, "upper_mark_eV": -14.1}, "Ce 5d": {"electrons_per_atom": 1.7, "centre_eV": null, "lower_mark_eV": null, "upper_mark_eV": -2.4}, "Ce 4f": {"electrons_per_atom": 1.2, "centre_eV": -0.23, "lower_mark_eV": -2.0, "upper_mark_eV": 0.0}, "Pr 5d": {"electrons_per_atom": 1.8, "centre_eV": null, "lower_mark_eV": null, "upper_mark_eV": -2.4}, "Se 4p": {"electrons_per_atom": 4.9, "centre_eV": -2.67, "lower_mark_eV": -3.6, "upper_mark_eV": -1.9}}, "shares_within_0.3_eV_of_the_valence_band_top_percent": {"Ce 4f": 99}, "shares_within_0.3_eV_of_the_conduction_band_bottom_percent": {"Ce 4f": 69, "Pr 5d": 19, "Ce 5d": 5, "Se 4p": 3, "the rest": 4}, "shares_of_the_highest_filled_state_percent": {"Ce 4f": 100}, "shares_of_the_lowest_empty_state_percent": {"Pr 5d": 55, "Ce 5d": 24, "Se 4p": 7, "the rest": 14}, "other_spins_edge_below_the_valence_band_top_eV": 1.43, "other_spins_edge_above_the_conduction_band_bottom_eV": 0.05, "top_and_bottom_have_opposite_spins": false}, "ground_state": {"method": "r²SCAN+rVV10", "program": "our DFT code", "energy_above_hull_meV_per_atom": 0, "magnetic_order_without_the_4f_moments_of_Pr": "ferromagnetic", "kind_of_order_is_decided_in_this_method": false}, "notes_on_the_results": {"notes": ["Part of Ce 5d lies far down, among the s bands, which pull its lower mark down to −11.5 eV, and can pull its centre too, which comes out at −3.74 eV, so neither is given as a value.", "Part of Pr 5d lies far down, among the s bands, which pull its lower mark down to −10.6 eV, and can pull its centre too, which comes out at −3.56 eV, so neither is given as a value.", "The highest energy at which K 3p holds most of the states is −14.23 eV, and the next band begins 1.05 eV above that.", "The remaining notes are on the crystal's structure and ground state.", "The magnetic order is undecided, since the lowest states are too close to rank with confidence. The spins lie 7.5 Å or more apart and hardly couple, so they would be paramagnetic at all but the lowest temperatures.", "Beside the open 4f shell of trivalent Ce, the gap in r²SCAN+rVV10 usually opens at the 4f levels, and one of this size was typically a third of HSE06's in our tests."]}, "run_times": {"this_property": ["Our DFT code, r²SCAN+rVV10 single point with density of states (12 atoms, 100 k-points, 648-point k-mesh for the density of states, spin-polarised): 2.9 min on 16 vCPUs (Intel Xeon)."]}}